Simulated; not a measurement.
{"subject": "Diffusion of Ga along the coincidence interface of Mo(110) with β-Si3N4(0001)", "series": ["Solutes and the host's own atoms diffusing along the coincidence interface of Mo(110) with β-Si3N4(0001), in which the moving element changes", "Diffusion of Ga along interfaces of Mo (bcc), in which the liner or cap changes"], "method": "Plane-wave PAW r²SCAN, at a cutoff of 510 eV, with no spin–orbit coupling, zero-point energy, tunnelling or entropy. The periodic cell has 202 sites and one defect, 7.7 Å from its images. Its size is fixed, as are the atoms at its second interface, 13.0 Å away through the Mo and 12.1 Å on the other side. The perfect crystal's cell has 128 sites, and meshes that are about as dense. A learned potential proposed the defect's forms and the hops between them, some of several atoms at once, from 4.5 Å into the Mo, where heights are negative, to 1.0 Å beyond the interface. The guest wasn't tried on the sites of the Si3N4 or inside that, where it may lie lower. An optimiser of ours then relaxed on r²SCAN's forces the forms that might be lowest, and the forms and saddles of the lowest routes, aiming at 0.03 eV/Å, on 3 k-points and with a Gaussian smearing of 0.25 eV. Those runs had no spin. It passed by those of the host's hops that the potential, corrected by the case's DFT results, put about 0.3 eV or more under their route's top. For some lesser hop it found only a path that stays under the route's top, and no saddle. Hops in which atoms pass from site to site in a ring round the cell were left out. Each relaxed hop was traced from end to end, in steps that move no atom by more than about 1 Å, so a short one may have no points but its ends and its top. No frequencies were calculated. Each energy is a single point on 24 k-points, with a search for lower electronic states, extrapolated from a smearing of 0.15 eV. There the program solves a few k-points and interpolates to the rest, and the search's trials take a coarser mesh. The other methods are such single points on r²SCAN's deciding structures, on 24 k-points, scaled to their own volume of Mo: PBEsol (480 eV, lengths × 0.9932) and RPBE (480 eV, lengths × 1.008). Lengths, charges and moments are r²SCAN's. A route is a chain of hops that carries Ga on without end, at least partly along the named direction, and its migration barrier is its highest point over that defect's lowest form. A guest and its vacancy or extra atom travel together, within about half the cell's width, so routes on which they part are left out. Each activation energy counts from the lowest state in its own cell, so where the interface binds the mover it can have a higher one than the crystal and still carry more. An activation energy adds the cost of forming that defect from the lowest state of Ga in the same cell, with the host's atoms taken from or given to the perfect crystal.", "known_errors": "In random cases without a gap, a second search, twice as hard and on another potential, changed the easiest direction's value by 0.03 eV on average (2% of the mean value), and by over 0.1 eV in 4 of 32, and the other direction's by 0.02 eV on average (1% of the mean value), and by over 0.1 eV in 3 of 32. In tests, mostly of metals' grain boundaries, a new search in a cell of about twice the area changed the easiest direction's value by 0.15 eV on average (8% of the mean value), and by over 0.1 eV in 7 of 12, and the other direction's by 0.13 eV on average (6% of the mean value), and by over 0.1 eV in 3 of 11. One ordered boundary or interface at 0 K isn't a real one, which is more disordered and has many routes.", "lab_check": "This sort missed its lab check, of activation energies along wires' interfaces. Differences between liners or caps were off by 0.39 eV, or 128% of their measured size. Real liners and caps are often amorphous, and ours are crystals.", "clean_interface": {"method": "r²SCAN", "surface_cells_of_wire_and_partner": [15, 2], "angle_between_their_shortest_lattice_vectors_deg": 19.5, "wire_strain_percent": 0, "partner_principal_strains_percent": [3.6, 1.5], "wire_thickness_A": 13.0, "partner_thickness_A": 12.1, "wire_atoms_in_a_full_layer": 15, "wire_atoms_added_at_the_interface": 0, "wires_outer_layers": [{"atoms": 15, "spacing_from_the_partners_first_layer_A": 1.93}], "pairs_across_the_interface": {"Mo-N": {"shortest_A": 2.11, "within_2.7_A": {"pairs_per_nm2": 15.2, "mean_A": 2.3}}, "Mo-Si": {"shortest_A": 2.39, "within_3.18_A": {"pairs_per_nm2": 18.0, "mean_A": 2.68}}}, "work_of_parting_one_layer_within_the_wire_J_m2": 5.85, "found_by": "learned potentials' searches over translations and the number of the wire's atoms, with the lowest forms relaxed in r²SCAN. The orientation and termination were chosen, and the interface was kept sharp."}, "in_the_perfect_crystal": [{"defect": "Ga on a site", "searched": {"PET-MAD": {"starts": 5, "forms": 1}, "r²SCAN": {"forms": 1}}, "forms": [{"form": "A", "Ga": {"neighbours_A": {"Mo": [2.76, 2.76, 2.76, 2.76, 2.76, 2.76, 2.76, 2.76, 3.11, 3.11, 3.11, 3.11, 3.11, 3.11]}, "next_atom_beyond_those_A": 4.46, "Voronoi_volume_A3": 15.9, "from_the_nearest_Mo_site_A": 0.0, "Bader_charge_e": -0.21}, "over_the_lowest_form_eV": {"r²SCAN": 0.0}}], "lowest_form_over_the_lowest_state_of_Ga_here_eV": {"r²SCAN": 0.0, "PBEsol": 0.0, "RPBE": 0.0}}, {"defect": "Ga in place of Mo, with one Mo vacancy", "searched": {"PET-MAD": {"starts": 25, "forms": 5, "paths": 8}, "r²SCAN": {"forms": 2, "paths": 2}}, "forms": [{"form": "A", "Ga": {"neighbours_A": {"Mo": [2.71, 2.71, 2.72, 2.8, 2.8, 2.8, 2.92, 3.0, 3.0, 3.0, 3.22, 3.22, 3.22]}, "next_atom_beyond_those_A": 4.29, "Voronoi_volume_A3": 17.7, "from_the_nearest_Mo_site_A": 0.19, "Bader_charge_e": -0.21}, "emptiest_Mo_site_before_it_was_emptied": {"neighbours_A": {"Mo": [2.73, 2.73, 2.73, 2.73, 2.73, 2.73, 2.73, 2.73, 3.15, 3.15, 3.15, 3.15, 3.15, 3.15]}, "next_atom_beyond_those_A": 4.46, "Voronoi_volume_A3": 15.6}, "nearest_atom_to_that_site_now_A": 2.54, "Ga_to_that_A": 2.54, "over_the_lowest_form_eV": {"r²SCAN": 0.0}}, {"form": "B", "Ga": {"neighbours_A": {"Mo": [2.75, 2.75, 2.75, 2.75, 2.77, 2.77, 2.77, 2.77, 3.1, 3.1, 3.1, 3.1, 3.14]}, "next_atom_beyond_those_A": 4.42, "Voronoi_volume_A3": 16.2, "from_the_nearest_Mo_site_A": 0.02, "Bader_charge_e": -0.3}, "emptiest_Mo_site_before_it_was_emptied": {"neighbours_A": {"Mo": [2.73, 2.73, 2.73, 2.73, 2.73, 2.73, 2.73, 2.73, 3.15, 3.15, 3.15, 3.15, 3.15, 3.15]}, "next_atom_beyond_those_A": 4.46, "Voronoi_volume_A3": 15.6}, "nearest_atom_to_that_site_now_A": 2.71, "Ga_to_that_A": 3.13, "over_the_lowest_form_eV": {"r²SCAN": 0.36}}], "lowest_form_over_the_lowest_state_of_Ga_here_eV": {"r²SCAN": 2.8, "PBEsol": 2.75, "RPBE": 2.52}, "main_hops": [{"hop": 1, "between_forms": ["A", "A"], "atoms_that_move_A": [["Ga", 2.35]], "Ga_at_the_top": {"neighbours_A": {"Mo": [2.65, 2.65, 2.65, 2.65, 2.65, 2.65]}, "next_atom_beyond_those_A": 3.4, "Voronoi_volume_A3": 19.3, "Bader_charge_e": -0.13}, "top_over_its_two_ends_eV": {"r²SCAN": [0.46, 0.46]}, "top_over_the_lowest_form_eV": {"r²SCAN": 0.46}}, {"hop": 2, "between_forms": ["A", "B"], "atoms_that_move_A": [["Mo", 2.69]], "Mo_at_the_top": {"neighbours_A": {"Mo": [2.64, 2.65, 2.66, 2.69, 2.69], "Ga": [2.68]}, "next_atom_beyond_those_A": 3.28, "Voronoi_volume_A3": 19.2, "Bader_charge_e": 0.14}, "top_over_its_two_ends_eV": {"r²SCAN": [1.51, 1.15]}, "top_over_the_lowest_form_eV": {"r²SCAN": 1.51}}], "lowest_route_in_any_direction": {"hops_in_a_repeat": 5, "repeat_A": 2.74, "highest_hop": 2, "migration_barrier_eV": {"r²SCAN": 1.51, "PBEsol": 1.4, "RPBE": 1.36}}}, {"defect": "Ga as an interstitial, or on a site beside an interstitial Mo atom", "not_calculated": "The learned potential put this defect's forms, and any routes that it found, over 1 eV above another's."}], "at_the_interface": [{"defect": "Ga on a site", "searched": {"PET-MAD": {"starts": 46, "forms": 30}, "r²SCAN": {"forms": 2}}, "forms": [{"form": "A", "Ga": {"height_A": -1.09, "neighbours_A": {"Mo": [2.62, 2.69, 2.72, 2.72, 2.74, 2.8, 3.02, 3.08, 3.13, 3.16], "N": [3.07]}, "next_atom_beyond_those_A": 3.35, "Voronoi_volume_A3": 17.8, "from_the_nearest_Mo_site_A": 0.22, "Bader_charge_e": -0.13}, "over_the_lowest_form_eV": {"r²SCAN": 0.0}}, {"form": "B", "Ga": {"height_A": -1.1, "neighbours_A": {"Si": [2.44], "Mo": [2.63, 2.65, 2.68, 2.76, 2.78, 2.79, 2.96, 3.03, 3.06], "N": [3.09]}, "next_atom_beyond_those_A": 3.21, "Voronoi_volume_A3": 15.8, "from_the_nearest_Mo_site_A": 0.07, "Bader_charge_e": -0.32}, "over_the_lowest_form_eV": {"r²SCAN": 0.11}}], "lowest_form_over_the_lowest_state_of_Ga_here_eV": {"r²SCAN": 0.0, "PBEsol": 0.0, "RPBE": 0.0}}, {"defect": "Ga in place of Mo, with one Mo vacancy", "searched": {"PET-MAD": {"starts": 330, "forms": 315, "paths": 610}, "r²SCAN": {"forms": 24, "paths": 12, "further_tops_looked_at": 2}}, "forms": [{"form": "A", "Ga": {"height_A": -1.15, "neighbours_A": {"Si": [2.4], "Mo": [2.56, 2.71, 2.73, 2.79, 2.84, 2.9, 2.92], "N": [2.94]}, "next_atom_beyond_those_A": 3.12, "Voronoi_volume_A3": 18.2, "from_the_nearest_Mo_site_A": 0.34, "Bader_charge_e": -0.21}, "emptiest_Mo_site_before_it_was_emptied": {"height_A": -0.93, "neighbours_A": {"Mo": [2.62, 2.67, 2.67, 2.76, 2.79, 2.79], "N": [2.64]}, "next_atom_beyond_those_A": 3.09, "Voronoi_volume_A3": 16.9}, "nearest_atom_to_that_site_now_A": 2.46, "Ga_to_that_A": 2.46, "over_the_lowest_form_eV": {"r²SCAN": 0.0}}, {"form": "B", "Ga": {"height_A": -1.14, "neighbours_A": {"Si": [2.46], "Mo": [2.63, 2.63, 2.65, 2.74, 2.75, 2.77, 2.92, 3.04], "N": [3.14]}, "next_atom_beyond_those_A": 3.18, "Voronoi_volume_A3": 16.1, "from_the_nearest_Mo_site_A": 0.05, "Bader_charge_e": -0.36}, "emptiest_Mo_site_before_it_was_emptied": {"height_A": -0.91, "neighbours_A": {"N": [2.32], "Mo": [2.66, 2.7, 2.71, 2.71, 2.72, 2.83, 3.06], "Si": [2.79]}, "next_atom_beyond_those_A": 3.14, "Voronoi_volume_A3": 15.6}, "nearest_atom_to_that_site_now_A": 2.54, "Ga_to_that_A": 3.1, "over_the_lowest_form_eV": {"r²SCAN": 1.04}}, {"form": "C", "Ga": {"height_A": -1.12, "neighbours_A": {"Mo": [2.64, 2.66, 2.69, 2.69, 2.7, 2.76, 2.93, 3.07, 3.14], "N": [2.91], "Si": [2.96]}, "next_atom_beyond_those_A": 3.47, "Voronoi_volume_A3": 16.7, "from_the_nearest_Mo_site_A": 0.31, "Bader_charge_e": -0.24}, "emptiest_Mo_site_before_it_was_emptied": {"height_A": -1.17, "neighbours_A": {"Si": [2.48], "Mo": [2.54, 2.62, 2.65, 2.7, 2.71, 2.79, 3.01, 3.04, 3.06], "N": [3.11]}, "next_atom_beyond_those_A": 3.2, "Voronoi_volume_A3": 15.3}, "nearest_atom_to_that_site_now_A": 2.42, "Ga_to_that_A": 3.21, "over_the_lowest_form_eV": {"r²SCAN": 1.26}}, {"form": "D", "Ga": {"height_A": -0.99, "neighbours_A": {"N": [2.57], "Mo": [2.65, 2.69, 2.71, 2.75, 2.75, 2.84, 3.02, 3.04, 3.16], "Si": [2.72]}, "next_atom_beyond_those_A": 3.46, "Voronoi_volume_A3": 17.4, "from_the_nearest_Mo_site_A": 0.13, "Bader_charge_e": -0.06, "moment_muB": 0.01}, "emptiest_Mo_site_before_it_was_emptied": {"height_A": -0.87, "neighbours_A": {"N": [2.23, 2.56], "Si": [2.61, 2.66], "Mo": [2.72, 2.78, 2.8, 2.81, 2.84, 2.94]}, "next_atom_beyond_those_A": 3.13, "Voronoi_volume_A3": 14.8}, "nearest_atom_to_that_site_now_A": 2.07, "Ga_to_that_A": 3.14, "over_the_lowest_form_eV": {"r²SCAN": 1.29}}, {"form": "E", "Ga": {"height_A": -1.02, "neighbours_A": {"Si": [2.57], "N": [2.61, 3.35], "Mo": [2.64, 2.67, 2.75, 2.86, 2.89, 2.96, 3.01, 3.07, 3.26]}, "next_atom_beyond_those_A": 3.69, "Voronoi_volume_A3": 18.2, "from_the_nearest_Mo_site_A": 0.27, "Bader_charge_e": -0.01}, "emptiest_Mo_site_before_it_was_emptied": {"height_A": -1.04, "neighbours_A": {"N": [2.29], "Mo": [2.62, 2.62, 2.7, 2.71, 2.8, 2.94, 2.98, 3.04], "Si": [2.67, 2.74]}, "next_atom_beyond_those_A": 3.2, "Voronoi_volume_A3": 15.0}, "nearest_atom_to_that_site_now_A": 2.19, "Ga_to_that_A": 2.53, "over_the_lowest_form_eV": {"r²SCAN": 1.62}}], "lowest_form_over_the_lowest_state_of_Ga_here_eV": {"r²SCAN": 0.85, "PBEsol": 0.95, "RPBE": 0.73}, "main_hops": [{"hop": 1, "between_forms": ["B", "C"], "atoms_that_move_A": [["Ga", 3.25]], "Ga_at_the_top": {"height_A": -0.56, "neighbours_A": {"N": [1.98]}, "next_atom_beyond_those_A": 2.47, "Voronoi_volume_A3": 19.4, "Bader_charge_e": 0.3}, "top_over_its_two_ends_eV": {"r²SCAN": [1.85, 1.63]}, "top_over_the_lowest_form_eV": {"r²SCAN": 2.89}}, {"hop": 2, "between_forms": ["D", "E"], "atoms_that_move_A": [["Mo", 3.05]], "Mo_at_the_top": {"height_A": -1.26, "neighbours_A": {"N": [2.32], "Si": [2.42, 2.95], "Mo": [2.49, 2.53, 2.74], "Ga": [2.66]}, "next_atom_beyond_those_A": 3.0, "Voronoi_volume_A3": 17.1, "Bader_charge_e": 0.21}, "top": "A saddle that converged only to 0.06 eV/Å.", "top_over_its_two_ends_eV": {"r²SCAN": [1.84, 1.51]}, "top_over_the_lowest_form_eV": {"r²SCAN": 3.13}}], "lowest_route_along_[-111]": {"hops_in_a_repeat": 24, "repeat_A": {"[-111]": 13.64, "[1-12]": 7.72}, "highest_hop": 2, "migration_barrier_eV": {"r²SCAN": 3.13, "PBEsol": 3.2, "RPBE": 2.96}}, "lowest_route_along_[1-12]": {"hops_in_a_repeat": 24, "repeat_A": {"[-111]": 13.64, "[1-12]": 7.72}, "highest_hop": 2, "migration_barrier_eV": {"r²SCAN": 3.13, "PBEsol": 3.2, "RPBE": 2.96}}}, {"defect": "Ga as an interstitial, or on a site beside an interstitial Mo atom", "searched": {"PET-MAD": {"starts": 312, "forms": 117, "paths": 863}, "r²SCAN": {"forms": 23, "paths": 15, "further_tops_looked_at": 11}}, "forms": [{"form": "A", "Ga": {"height_A": -1.11, "neighbours_A": {"Mo": [2.64, 2.69, 2.69, 2.73, 2.74, 2.74, 2.99, 3.04, 3.15, 3.21], "N": [3.09]}, "next_atom_beyond_those_A": 3.45, "Voronoi_volume_A3": 17.8, "from_the_nearest_Mo_site_A": 0.28, "Bader_charge_e": -0.17}, "Mo_atom_farthest_off_a_site": {"height_A": 0.82, "neighbours_A": {"N": [2.24, 2.25, 2.33], "Mo": [2.45, 2.5], "Si": [2.69, 2.74]}, "next_atom_beyond_those_A": 2.85, "Voronoi_volume_A3": 14.3, "from_the_nearest_Mo_site_A": 2.32}, "Ga_to_that_A": 4.93, "host_atoms_well_off_their_sites": 1, "over_the_lowest_form_eV": {"r²SCAN": 0.0}}, {"form": "B", "Ga": {"height_A": 0.99, "neighbours_A": {"N": [2.12, 2.18]}, "next_atom_beyond_those_A": 2.47, "Voronoi_volume_A3": 14.8, "from_the_nearest_Mo_site_A": 2.46, "Bader_charge_e": 0.64}, "over_the_lowest_form_eV": {"r²SCAN": 1.0}}, {"form": "C", "Ga": {"height_A": 0.51, "neighbours_A": {"N": [1.94, 2.14]}, "next_atom_beyond_those_A": 2.44, "Voronoi_volume_A3": 12.6, "from_the_nearest_Mo_site_A": 2.07, "Bader_charge_e": 0.5}, "over_the_lowest_form_eV": {"r²SCAN": 2.09}}], "lowest_form_over_the_lowest_state_of_Ga_here_eV": {"r²SCAN": 0.69, "PBEsol": 0.72, "RPBE": 0.84}, "main_hops": [{"hop": 1, "between_forms": ["one that isn't listed", "one that isn't listed"], "atoms_that_move_A": [["Ga", 3.78]], "Ga_at_the_top": {"height_A": 0.28, "neighbours_A": {"N": [1.8]}, "next_atom_beyond_those_A": 2.25, "Voronoi_volume_A3": 14.2, "Bader_charge_e": 0.29}, "top_over_the_lowest_form_eV": {"r²SCAN": 3.56}}, {"hop": 2, "between_forms": ["one that isn't listed", "one that isn't listed"], "atoms_that_move_A": [["Ga", 2.56]], "Ga_at_the_top": {"height_A": 0.26, "neighbours_A": {"N": [1.82]}, "next_atom_beyond_those_A": 2.32, "Voronoi_volume_A3": 13.2, "Bader_charge_e": 0.36}, "top_over_the_lowest_form_eV": {"r²SCAN": 3.65}}, {"hop": 3, "between_forms": ["B", "C"], "atoms_that_move_A": [["Ga", 5.65]], "Ga_at_the_top": {"height_A": 0.39, "neighbours_A": {"N": [1.96, 2.58, 2.59], "Mo": [2.32, 2.52, 2.54], "Si": [2.39, 2.53]}, "next_atom_beyond_those_A": 3.05, "Voronoi_volume_A3": 13.7, "Bader_charge_e": 0.44}, "top_over_its_two_ends_eV": {"r²SCAN": [2.66, 1.57]}, "top_over_the_lowest_form_eV": {"r²SCAN": 3.66}}], "lowest_route_along_[-111]": {"hops_in_a_repeat": 7, "repeat_A": {"[-111]": 13.64, "[1-12]": 7.72}, "highest_hop": 3, "migration_barrier_eV": {"r²SCAN": 3.66, "PBEsol": 3.72, "RPBE": 3.43}}, "lowest_route_along_[1-12]": {"hops_in_a_repeat": 7, "repeat_A": {"[-111]": 13.64, "[1-12]": 7.72}, "highest_hop": 3, "migration_barrier_eV": {"r²SCAN": 3.66, "PBEsol": 3.72, "RPBE": 3.43}}}], "result": {"in the perfect crystal": {"carried_in_r²SCAN_by": "Ga in place of Mo, with one Mo vacancy", "activation_energy_eV": {"r²SCAN": 4.32, "PBEsol": 4.15, "RPBE": 3.88}}, "along [-111]": {"carried_in_r²SCAN_by": "Ga in place of Mo, with one Mo vacancy", "activation_energy_eV": {"r²SCAN": 3.98, "PBEsol": 4.15, "RPBE": 3.69}}, "along [1-12]": {"carried_in_r²SCAN_by": "Ga in place of Mo, with one Mo vacancy", "activation_energy_eV": {"r²SCAN": 3.98, "PBEsol": 4.15, "RPBE": 3.69}}, "segregation_energy_eV_negative_if_bound": {"r²SCAN": -0.66, "PBEsol": -0.57, "RPBE": -0.7}, "easiest_top_over_the_lowest_state_in_the_perfect_crystal_eV": {"r²SCAN": 3.32, "PBEsol": 3.58, "RPBE": 2.99}, "easiest_direction_less_the_perfect_crystal_eV": {"r²SCAN": -0.34, "PBEsol": 0.0, "RPBE": -0.19}, "agreement": "In r²SCAN and RPBE the activation energy is lower along the interface. In PBEsol the difference is within 0.05 eV of zero. They span 0.34 eV, or 100% of the largest.", "with_the_segregation_energy_counted": {"about": "That difference plus the segregation energy is the change in the activation energy of the flux of Ga, while it's dilute and in equilibrium with the perfect crystal. A strongly bound one soon fills its sites, and then gains less.", "easiest_direction_less_the_perfect_crystal_eV": {"r²SCAN": -1.0, "PBEsol": -0.57, "RPBE": -0.89}, "agreement": "The methods agree on the sign. In r²SCAN, PBEsol and RPBE that flux has a lower activation energy along the interface. They span 0.43 eV, or 43% of the largest."}, "log10_rates": {"about": "The common logarithm of (kT/h) exp(−E/kT), per second, with that activation energy as E. The prefactor is assumed, and entropies and correlation are left out, so it may be off by a few powers of ten.", "at_100_C": {"easiest direction": {"r²SCAN": -40.9, "PBEsol": -43.2, "RPBE": -36.9, "spread": 6.3}, "perfect crystal": {"r²SCAN": -45.5, "PBEsol": -43.2, "RPBE": -39.5, "spread": 6.0}}, "at_400_C": {"easiest direction": {"r²SCAN": -16.7, "PBEsol": -17.9, "RPBE": -14.5, "spread": 3.4}, "perfect crystal": {"r²SCAN": -19.2, "PBEsol": -17.9, "RPBE": -15.9, "spread": 3.3}}}}, "structures": {"of": "Ga in place of Mo, with one Mo vacancy, at the interface, relaxed in r²SCAN", "cell_A": [[0.0, 7.7175, 0.0], [-13.6428, 0.0, 0.0], [-1.589, -1.1952, 25.0863]], "interface_at_z_A": 12.54, "symbols": "Si Si Si N N N N Si Si Si N N N N Si Si Si N N N N Si Si Si N N N N Mo Mo Mo Mo Mo Mo Mo Mo Mo Mo Mo Mo Mo Mo Mo Si Si Si N N N N Si Si Si N N N N Si Si Si N N N N Si Si Si N N N N Si Si Si N N N N Si Si Si N N N N Si Si Si N N N N Si Si Si N N N N Si Si Si N N N N Si Si Si N N N N Si Si Si N N N N Si Si Si N N N N Mo Mo Mo Mo Mo Mo Mo Mo Mo Mo Mo Mo Mo Mo Mo Mo Mo Mo Mo Mo Mo Mo Mo Mo Mo Mo Mo Mo Mo Mo Mo Mo Mo Mo Mo Mo Mo Mo Mo Mo Mo Mo Mo Mo Mo Mo Mo Mo Mo Mo Mo Mo Mo Mo Mo Mo Mo Mo Mo Mo Mo Mo Mo Mo Mo Mo Mo Mo Mo Mo Mo Mo Mo Ga", "lowest_form_A": [[9.63, -4.1, 22.18], [-1.19, -5.26, 22.12], [12.06, -2.25, 22.22], [11.38, -3.87, 22.22], [2.11, -6.22, 22.03], [4.59, -2.75, 22.1], [0.18, -2.31, 22.12], [2.8, -7.81, 22.19], [5.65, -1.38, 22.23], [5.24, -6.07, 22.21], [4.56, -7.69, 22.33], [8.88, -2.52, 22.06], [11.42, -6.69, 22.07], [7.01, -6.26, 22.09], [4.11, -3.5, 23.59], [1.15, -2.23, 23.54], [1.59, -5.35, 23.43], [2.31, -3.69, 23.6], [11.53, -1.48, 23.74], [9.19, -5.05, 23.57], [-0.11, -5.2, 23.43], [10.86, -7.47, 23.51], [8.02, -6.38, 23.5], [8.47, -1.66, 23.51], [9.13, -7.75, 23.43], [4.64, -5.18, 23.58], [2.15, -8.51, 23.64], [6.74, -1.38, 23.62], [0.75, -1.39, 0.42], [13.55, -6.65, 0.54], [12.49, -4.07, 0.39], [3.42, -1.67, 0.67], [2.6, -6.6, 0.42], [1.51, -4.14, 0.4], [6.21, -1.46, 0.73], [5.22, -6.84, 0.3], [4.5, -4.03, 0.4], [8.9, -1.39, 0.49], [7.96, -6.63, 0.38], [7.21, -4.07, 0.36], [11.67, -1.36, 0.4], [10.69, -6.55, 0.6], [9.84, -3.82, 0.47], [9.55, -4.19, 13.49], [-0.63, -4.36, 13.58], [12.32, -1.62, 13.44], [11.3, -4.07, 13.36], [2.13, -6.11, 13.4], [4.68, -2.75, 13.55], [0.03, -2.71, 13.72], [2.68, -7.78, 13.5], [5.65, -1.32, 13.59], [5.13, -6.09, 13.59], [4.45, -7.72, 13.66], [8.98, -2.52, 13.48], [11.31, -7.06, 13.13], [6.86, -6.38, 13.45], [4.08, -3.59, 14.91], [1.23, -2.42, 14.96], [1.65, -5.37, 14.9], [2.33, -3.76, 14.88], [11.64, -1.28, 14.98], [9.04, -4.93, 14.97], [-0.1, -5.19, 14.99], [10.84, -7.46, 14.8], [7.96, -6.31, 14.83], [8.41, -1.6, 14.85], [9.08, -7.69, 14.69], [4.75, -5.2, 15.02], [2.16, -0.94, 14.92], [6.67, -1.38, 15.0], [9.62, -4.03, 16.35], [12.44, -5.24, 16.33], [12.12, -2.22, 16.37], [11.38, -3.82, 16.29], [2.09, -6.26, 16.35], [4.56, -2.78, 16.39], [0.24, -2.38, 16.41], [2.79, -7.87, 16.38], [5.63, -1.38, 16.42], [5.27, -6.08, 16.42], [4.56, -7.7, 16.39], [8.89, -2.42, 16.34], [11.35, -6.62, 16.27], [7.03, -6.27, 16.34], [4.03, -3.63, 17.82], [1.22, -2.39, 17.84], [1.55, -5.42, 17.78], [2.27, -3.81, 17.81], [11.61, -1.37, 17.81], [9.11, -4.86, 17.8], [-0.23, -5.29, 17.78], [10.85, -7.49, 17.74], [8.04, -6.27, 17.77], [8.38, -1.58, 17.78], [9.1, -7.69, 17.73], [4.8, -5.22, 17.85], [2.28, -0.98, 17.83], [6.61, -1.41, 17.85], [9.62, -4.04, 19.25], [12.42, -5.26, 19.22], [12.09, -2.22, 19.27], [11.38, -3.84, 19.24], [2.05, -6.26, 19.21], [4.55, -2.79, 19.26], [0.22, -2.35, 19.27], [2.81, -7.86, 19.27], [5.62, -1.38, 19.3], [5.29, -6.07, 19.29], [4.57, -7.68, 19.31], [8.86, -2.44, 19.22], [11.37, -6.68, 19.2], [7.06, -6.24, 19.22], [4.04, -3.62, 20.7], [1.22, -2.36, 20.7], [1.54, -5.39, 20.63], [2.26, -3.78, 20.72], [11.58, -1.41, 20.73], [9.13, -4.9, 20.69], [-0.22, -5.26, 20.64], [10.85, -7.52, 20.64], [8.04, -6.28, 20.66], [8.37, -1.61, 20.67], [9.09, -7.71, 20.67], [4.79, -5.23, 20.73], [2.29, -8.67, 20.73], [6.61, -1.4, 20.74], [13.46, -2.75, 2.6], [12.56, -0.19, 2.67], [11.66, -5.28, 2.66], [2.56, -2.82, 2.68], [1.65, -0.21, 2.64], [0.73, -5.34, 2.7], [5.32, -2.8, 2.75], [4.39, -0.18, 2.69], [3.48, -5.37, 2.58], [8.04, -2.76, 2.73], [7.13, -7.84, 2.73], [6.22, -5.33, 2.61], [10.75, -2.72, 2.68], [9.82, -0.17, 2.68], [8.93, -5.29, 2.68], [12.56, -4.05, 4.9], [11.65, -1.48, 4.91], [10.74, -6.62, 4.91], [1.64, -4.08, 4.9], [0.74, -1.49, 4.89], [-0.18, -6.62, 4.88], [4.38, -4.07, 4.89], [3.46, -1.49, 4.9], [2.56, -6.64, 4.91], [7.11, -4.06, 4.92], [6.19, -1.48, 4.93], [5.27, -6.62, 4.89], [9.84, -4.05, 4.92], [8.92, -1.48, 4.92], [8.02, -6.62, 4.9], [11.65, -5.35, 7.15], [10.74, -2.76, 7.16], [9.83, -7.92, 7.15], [0.73, -5.34, 7.13], [-0.2, -2.79, 7.12], [12.55, -7.91, 7.13], [3.46, -5.36, 7.12], [2.55, -2.8, 7.12], [1.63, -7.92, 7.1], [6.19, -5.34, 7.13], [5.26, -2.78, 7.13], [4.36, -7.94, 7.14], [8.92, -5.34, 7.14], [8.02, -2.76, 7.16], [7.1, -7.92, 7.16], [10.72, -6.66, 9.38], [9.83, -4.05, 9.4], [8.88, -1.5, 9.46], [-0.17, -6.63, 9.38], [12.54, -4.07, 9.4], [11.61, -1.48, 9.41], [2.55, -6.64, 9.35], [1.65, -4.11, 9.39], [0.71, -1.55, 9.26], [5.29, -6.62, 9.34], [4.33, -4.07, 9.37], [3.44, -1.52, 9.35], [8.0, -6.69, 9.33], [7.08, -4.04, 9.31], [6.17, -1.51, 9.37], [9.83, -7.82, 11.8], [8.86, -5.32, 11.39], [7.91, -2.68, 11.65], [12.57, -7.92, 11.51], [11.56, -5.47, 11.74], [10.8, -2.73, 11.66], [0.69, -5.46, 11.59], [0.01, -2.82, 11.41], [4.38, -7.86, 11.42], [3.39, -5.45, 11.57], [7.1, -7.81, 11.63], [6.2, -5.3, 11.49], [5.26, -2.91, 11.6], [1.62, -8.19, 11.39]], "top_of_the_easiest_route_A": [[9.63, -4.1, 22.18], [-1.19, -5.26, 22.12], [12.06, -2.25, 22.22], [11.38, -3.87, 22.22], [2.11, -6.22, 22.03], [4.59, -2.75, 22.1], [0.18, -2.31, 22.12], [2.8, -7.81, 22.19], [5.65, -1.38, 22.23], [5.24, -6.07, 22.21], [4.56, -7.69, 22.33], [8.88, -2.52, 22.06], [11.42, -6.69, 22.07], [7.01, -6.26, 22.09], [4.11, -3.5, 23.59], [1.15, -2.23, 23.54], [1.59, -5.35, 23.43], [2.31, -3.69, 23.6], [11.53, -1.48, 23.74], [9.19, -5.05, 23.57], [-0.11, -5.2, 23.43], [10.86, -7.47, 23.51], [8.02, -6.38, 23.5], [8.47, -1.66, 23.51], [9.13, -7.75, 23.43], [4.64, -5.18, 23.58], [2.15, -8.51, 23.64], [6.74, -1.38, 23.62], [0.75, -1.39, 0.42], [13.55, -6.65, 0.54], [12.49, -4.07, 0.39], [3.42, -1.67, 0.67], [2.6, -6.6, 0.42], [1.51, -4.14, 0.4], [6.21, -1.46, 0.73], [5.22, -6.84, 0.3], [4.5, -4.03, 0.4], [8.9, -1.39, 0.49], [7.96, -6.63, 0.38], [7.21, -4.07, 0.36], [11.67, -1.36, 0.4], [10.69, -6.55, 0.6], [9.84, -3.82, 0.47], [9.61, -3.99, 13.45], [-0.56, -4.37, 13.54], [12.12, -1.96, 13.56], [11.39, -3.71, 13.31], [2.09, -6.3, 13.35], [4.47, -2.72, 13.52], [0.02, -2.71, 13.8], [2.74, -8.0, 13.58], [5.6, -1.38, 13.57], [5.13, -6.1, 13.58], [4.47, -7.73, 13.66], [8.89, -2.4, 13.49], [10.94, -6.82, 13.2], [6.89, -6.35, 13.43], [4.02, -3.63, 14.91], [1.2, -2.48, 15.02], [1.6, -5.48, 14.86], [2.27, -3.85, 14.86], [11.56, -1.24, 14.99], [9.08, -4.86, 14.89], [-0.15, -5.24, 14.97], [10.72, -7.41, 14.83], [7.96, -6.24, 14.83], [8.33, -1.56, 14.9], [8.98, -7.66, 14.87], [4.73, -5.22, 15.01], [2.19, -1.04, 15.04], [6.58, -1.43, 14.99], [9.6, -4.01, 16.34], [12.41, -5.24, 16.32], [12.09, -2.19, 16.39], [11.37, -3.8, 16.27], [2.05, -6.3, 16.34], [4.51, -2.8, 16.38], [0.2, -2.38, 16.46], [2.78, -7.89, 16.43], [5.58, -1.4, 16.42], [5.26, -6.08, 16.42], [4.54, -7.7, 16.41], [8.85, -2.42, 16.35], [11.3, -6.61, 16.3], [7.02, -6.21, 16.34], [4.01, -3.64, 17.82], [1.2, -2.4, 17.87], [1.52, -5.43, 17.77], [2.24, -3.82, 17.8], [11.58, -1.36, 17.83], [9.1, -4.86, 17.78], [-0.25, -5.29, 17.78], [10.82, -7.48, 17.76], [8.03, -6.26, 17.77], [8.35, -1.58, 17.8], [9.07, -7.68, 17.77], [4.77, -5.23, 17.85], [2.28, -1.0, 17.88], [6.58, -1.42, 17.84], [9.61, -4.04, 19.24], [12.41, -5.26, 19.22], [12.08, -2.22, 19.28], [11.37, -3.84, 19.24], [2.03, -6.26, 19.21], [4.54, -2.8, 19.26], [0.2, -2.36, 19.29], [2.8, -7.85, 19.3], [5.6, -1.39, 19.3], [5.28, -6.07, 19.29], [4.56, -7.68, 19.33], [8.84, -2.44, 19.23], [11.35, -6.67, 19.21], [7.04, -6.23, 19.23], [4.04, -3.62, 20.71], [1.21, -2.36, 20.71], [1.54, -5.39, 20.63], [2.26, -3.78, 20.72], [11.56, -1.41, 20.74], [9.12, -4.9, 20.68], [-0.23, -5.26, 20.64], [10.84, -7.52, 20.65], [8.03, -6.28, 20.66], [8.36, -1.61, 20.67], [9.08, -7.71, 20.68], [4.78, -5.23, 20.73], [2.28, -8.68, 20.75], [6.6, -1.4, 20.73], [13.48, -2.75, 2.59], [12.57, -0.19, 2.66], [11.67, -5.28, 2.65], [2.57, -2.82, 2.68], [1.67, -0.21, 2.64], [0.74, -5.34, 2.7], [5.33, -2.8, 2.75], [4.4, -0.18, 2.69], [3.5, -5.37, 2.58], [8.04, -2.76, 2.72], [7.14, -7.83, 2.72], [6.23, -5.33, 2.6], [10.76, -2.72, 2.67], [9.83, -0.17, 2.67], [8.94, -5.29, 2.67], [12.59, -4.05, 4.89], [11.67, -1.48, 4.88], [10.75, -6.62, 4.89], [1.67, -4.07, 4.88], [0.76, -1.49, 4.88], [-0.15, -6.63, 4.88], [4.39, -4.08, 4.9], [3.48, -1.49, 4.91], [2.58, -6.64, 4.9], [7.13, -4.06, 4.92], [6.2, -1.49, 4.92], [5.29, -6.63, 4.89], [9.85, -4.05, 4.89], [8.93, -1.49, 4.91], [8.02, -6.62, 4.88], [11.66, -5.35, 7.09], [10.76, -2.78, 7.1], [9.83, -7.91, 7.1], [0.77, -5.36, 7.1], [-0.15, -2.78, 7.1], [12.58, -7.91, 7.07], [3.47, -5.35, 7.13], [2.55, -2.78, 7.15], [1.67, -7.95, 7.12], [6.23, -5.34, 7.13], [5.29, -2.78, 7.14], [4.39, -7.93, 7.13], [8.97, -5.34, 7.14], [8.05, -2.77, 7.15], [7.13, -7.92, 7.15], [10.76, -6.66, 9.39], [9.88, -4.07, 9.45], [8.93, -1.53, 9.42], [-0.15, -6.64, 9.27], [12.62, -4.15, 9.25], [11.59, -1.45, 9.22], [2.58, -6.63, 9.32], [1.64, -4.06, 9.46], [0.67, -1.55, 9.44], [5.32, -6.64, 9.33], [4.39, -4.08, 9.35], [3.48, -1.54, 9.38], [8.04, -6.69, 9.33], [7.12, -4.08, 9.32], [6.24, -1.52, 9.36], [9.99, -7.78, 11.69], [8.87, -5.34, 11.45], [8.03, -2.73, 11.65], [11.61, -5.44, 11.7], [1.71, -7.9, 11.42], [0.65, -5.48, 11.56], [-1.62, -2.77, 11.29], [4.48, -7.88, 11.41], [3.42, -5.38, 11.59], [2.72, -2.69, 11.64], [7.19, -7.84, 11.62], [6.24, -5.33, 11.48], [5.34, -2.88, 11.55], [12.73, -7.93, 11.46]]}, "run_times": ["search for forms and paths on the learned potential PET-MAD, 22 runs (127 to 203 atoms): 2 to 3,498 s each on 8 vCPUs (AMD EPYC, AMD EPYC 9755, Intel Xeon).", "search for forms and paths on the learned potential PET-MAD, 3 runs (201 to 203 atoms): 70 to 11,671 s each on 16 vCPUs (AMD EPYC, AMD EPYC 9755).", "force constants on the learned potential PET-MAD, from which DFT's optimiser starts, 17 runs (201 to 203 atoms): 81 to 643 s each on 8 vCPUs (AMD EPYC, AMD EPYC 9755, Intel Xeon).", "r²SCAN relaxations of forms, paths and saddles in the DFT code, 20 runs (201 to 203 atoms): 17 to 510 s each on one H100.", "r²SCAN single point, with a search for lower electronic states, in the DFT code, 20 runs (127 to 203 atoms): 35 to 92 s each on one H100.", "PBEsol stresses of the perfect crystal, for its lattice, in the DFT code (1 atoms): 5 s on 16 vCPUs (AMD EPYC).", "PBEsol single point, with a search for lower electronic states, in the DFT code, 9 runs (127 to 203 atoms): 27 to 66 s each on one H100.", "RPBE stresses of the perfect crystal, for its lattice, in the DFT code (1 atoms): 4 s on 16 vCPUs (AMD EPYC).", "RPBE single point, with a search for lower electronic states, in the DFT code, 9 runs (127 to 203 atoms): 19 to 41 s each on one H100.", "r²SCAN single point, with a search for lower electronic states, in the DFT code (202 atoms): 45 s on one H200.", "PBEsol single point, with a search for lower electronic states, in the DFT code (202 atoms): 24 s on one H200.", "RPBE single point, with a search for lower electronic states, in the DFT code (202 atoms): 27 s on one H200.", "r²SCAN relaxations of forms, paths and saddles in the DFT code, 5 runs (127 to 128 atoms): 426 to 1,164 s each on 8 vCPUs (AMD EPYC 9755).", "r²SCAN single point, with a search for lower electronic states, in the DFT code (128 atoms): 387 s on 16 vCPUs (AMD EPYC).", "PBEsol single point, with a search for lower electronic states, in the DFT code (128 atoms): 217 s on 16 vCPUs (AMD EPYC).", "RPBE single point, with a search for lower electronic states, in the DFT code (128 atoms): 160 s on 16 vCPUs (AMD EPYC)."]}